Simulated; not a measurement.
{"title": "Ordered monolayers of R–NH₂ (R = dodecyl) on bare monoclinic WO₃(001)", "method": "Plane-wave PAW DFT in VASP 6.6.1, at 0 K with no vibrations. rev-vdW-DF2 relaxed the structures, and r²SCAN+rVV10, optB88-vdW and BEEF-vdW are single points on those. The three vdW-DFs use VASP's recommended PAW datasets at 500 eV, and r²SCAN+rVV10 harder ones at 600 eV. The single points have real-space projectors, a dipole correction and on a metal a finer mesh of k-points than the relaxations. Smearing is Gaussian, of 0.15 eV on a metal and otherwise 0.03, and energies are extrapolated to none. At each density, rigid molecules with extended chains were packed from random starts, the learned potential PET-MAD-S with D3 relaxed and varied the best of those, and DFT relaxed the lowest few. The free molecule is the lowest of up to four conformers, with its chain extended. A second search on the potential began from the lowest arrangements of the heads and their protons that it had found with ethyl tails.", "known_errors": "This kind of calculation missed our marks against measured monolayers, each of which was compared at its measured density, or else at the one with the lowest energy per molecule. For 33 layers the change of work function was off by 0.5 to 0.6 eV (69 to 87%, by the functional), mostly too negative, which is about as poor as guessing one value. Only 8 of those were measured from a clean face, and there rev-vdW-DF2 was off by 0.4 eV (56%). The tilts of 22 were off by 23° (109%), mostly too large. The thicknesses of 13 were off by 18%, and the densities of 18 by 19%, both mostly too small. The energies are unchecked. A second, harder search of 55 random layers found a packing over 0.1 eV lower for 3 of them, by up to 0.3 eV (16%). It moved their changes of work function, which depend strongly on the packing, by about 0.14 eV (12%) on average, and by up to 1.6 eV. Finer k-points moved 16 layers' energies by at most 0.02 eV (0.3% on average). The layer is a perfect crystal with at most three molecules in its cell, on a flat face. So small a cell can space the heads unevenly, which overstates a layer's crowding. A real layer has disordered chains, domains and pinholes, and may rebuild the face, as thiolates do on Cu, Ag and Au by binding adatoms. The search started from the stated form of the head, with acidic protons free to move, so another form may be lower. No barrier to forming the layer, or to its falling apart, was calculated. The energies leave out the entropy that a gas loses on binding, and any solvent, so they don't by themselves say which density forms. ", "face": {"name": "bare monoclinic WO₃(001)", "made": "The slab was cut from the bulk crystal, with 4 layers of octahedra, of which the lowest 2 are held. Half of the outer W keep their upright O. Its back is bare and relaxed. It keeps the lattice constants of r²SCAN+rVV10, and was relaxed again in each layer's own cell.", "caveat": "The crystal's relaxed lattice is up to 2.5% from the measured one (Acta Cryst. B 25, 1420), and the slab's W planes lie 3 to 4% further apart than in that relaxed crystal."}, "molecule": {"formula": "C₁₂H₂₇N", "smiles": "NCCCCCCCCCCCC", "R": "dodecyl"}, "equation": "R–NH₂ → RNH₂*", "notation": "* marks what is on the face, and a negative energy is downhill from the clean face and the gas. A tilt is from the face's normal, and the thickness runs from the clean face's highest atom to each molecule's highest, both other than H, and is averaged over the cell's molecules. The change of work function is that of the vacuum level over the face, against that under the slab. It leaves out band bending.", "layers": [{"molecules_per_nm²": 3.69, "area_per_molecule_Å²": 27.1, "molecules_in_the_cell": 2, "k_points": "2×2", "energy_of_the_equation_per_molecule_eV": {"rev-vdW-DF2": -2.45, "r²SCAN+rVV10": -2.55, "optB88-vdW": -2.94, "BEEF-vdW": -1.79}, "energy_per_area_in_rev-vdW-DF2_eV_per_nm²": -9.0, "change_of_work_function_eV": {"rev-vdW-DF2": -1.99, "r²SCAN+rVV10": -1.99, "optB88-vdW": -1.99, "BEEF-vdW": -1.96}, "tilt_of_each_tail_degrees": [49, 50], "thickness_Å": 9.8, "gauche_bonds_within_the_cell's_tails": 0, "each_molecule's_bonds_to_the_face_Å": ["N–W 2.34", "N–W 2.35"], "packings_relaxed_with_the_potential": 240, "DFT's_other_packings_above_it_eV_per_molecule": [0.04, 0.07]}, {"molecules_per_nm²": 1.84, "area_per_molecule_Å²": 54.2, "molecules_in_the_cell": 1, "k_points": "2×2", "energy_of_the_equation_per_molecule_eV": {"rev-vdW-DF2": -2.37, "r²SCAN+rVV10": -2.5, "optB88-vdW": -2.83, "BEEF-vdW": -1.81}, "energy_per_area_in_rev-vdW-DF2_eV_per_nm²": -4.4, "change_of_work_function_eV": {"rev-vdW-DF2": -1.28, "r²SCAN+rVV10": -1.28, "optB88-vdW": -1.28, "BEEF-vdW": -1.26}, "tilt_of_each_tail_degrees": [70], "thickness_Å": 5.5, "gauche_bonds_within_the_cell's_tails": 0, "each_molecule's_bonds_to_the_face_Å": ["N–W 2.35"], "packings_relaxed_with_the_potential": 239, "DFT's_other_packings_above_it_eV_per_molecule": [0.0, 0.05]}], "between_the_densities": {"molecules_per_nm²_with_the_lowest_energy_per_molecule": {"rev-vdW-DF2": 3.69, "r²SCAN+rVV10": 3.69, "optB88-vdW": 3.69, "BEEF-vdW": 1.84}, "one_density_is_within_0.05_eV_of_the_lowest_in_every_method": true, "energy_of_each_added_molecule_eV": {"from 1.84 to 3.69 per nm²": {"rev-vdW-DF2": -2.5, "r²SCAN+rVV10": -2.6, "optB88-vdW": -3.0, "BEEF-vdW": -1.8}}, "note": "An added molecule's energy is a small difference between two layers, which magnifies their errors several times."}, "structure_of_one_layer": {"molecules_per_nm²": 3.69, "cell_Å": [[5.187, 5.208, 0.0], [-5.229, 5.208, 0.0], [0.0, 0.0, 54.0]], "atoms_Å": ["O -0.80 6.32 1.00 held", "O -1.10 1.44 1.01 held", "O 2.88 4.85 2.70 held", "O -2.56 7.49 2.78 held", "O -4.86 5.13 2.78 held", "W 4.05 6.33 2.66 held", "W -1.08 6.26 2.66 held", "O -2.29 4.81 2.75 held", "O 0.05 7.77 3.19 held", "W -3.74 3.76 3.41 held", "W 1.56 3.66 3.41 held", "O 0.37 5.11 3.17 held", "O 2.63 7.51 3.17 held", "O 0.11 2.53 3.24 held", "O 4.07 5.95 4.96 held", "O -1.42 6.23 4.98 held", "O 1.92 3.69 5.10 held", "O -3.69 4.07 5.10 held", "O 0.40 7.39 6.67 held", "O -2.21 2.54 6.73 held", "O 0.05 4.71 6.72 held", "W -1.01 6.20 6.66 held", "W -1.07 1.10 6.66 held", "O 0.46 2.13 6.73 held", "O 2.63 5.15 7.22 held", "W 1.60 3.62 7.29 held", "W -3.71 3.69 7.29 held", "O -0.02 9.96 7.22 held", "O -2.19 7.70 7.23 held", "O -2.53 5.11 7.28 held", "O -0.68 6.24 8.86 held", "O -0.98 1.37 8.87 held", "O 1.51 8.44 9.00", "O 1.18 3.58 9.01", "O 3.11 4.65 10.51", "O -2.57 7.25 10.59", "O -4.63 5.11 10.60", "W 4.23 6.13 10.59", "W -1.05 6.19 10.59", "O -2.04 4.60 10.61", "O 0.02 7.74 11.12", "W 1.61 8.74 11.15", "W 1.57 3.59 11.15", "O 0.54 5.14 11.13", "O 2.68 7.23 11.14", "O 0.10 2.47 11.22", "O 4.22 5.70 12.73", "O -1.37 6.11 12.74", "O 2.08 3.56 12.85", "O -3.54 3.96 12.87", "O 0.59 7.22 14.37", "O -1.98 2.44 14.43", "O 0.19 4.54 14.43", "W -0.86 6.05 14.45", "W 4.29 6.14 14.46", "O 0.69 1.92 14.45", "O 2.76 5.07 15.06", "W 1.78 3.46 15.00", "W 1.66 8.74 15.01", "O 0.12 9.81 15.09", "O -1.94 7.59 15.05", "O -2.37 5.00 15.12", "O 1.73 8.19 16.68", "O 1.26 3.39 16.68", "N -0.92 11.91 16.74", "C -0.75 10.97 17.88", "C -2.08 10.59 18.51", "C -1.89 9.71 19.74", "C -3.19 9.10 20.27", "C -2.95 8.13 21.42", "C -4.22 7.43 21.92", "C -3.94 6.44 23.06", "C -5.18 5.74 23.59", "C -4.89 4.77 24.74", "C -6.14 4.08 25.28", "C -5.84 3.09 26.41", "C -7.09 2.41 26.96", "H -0.16 12.61 16.79", "H -1.80 12.43 16.88", "H -0.22 10.07 17.52", "H -0.10 11.44 18.64", "H -2.64 11.51 18.78", "H -2.70 10.05 17.77", "H -1.19 8.89 19.51", "H -1.41 10.30 20.55", "H -3.88 9.90 20.59", "H -3.71 8.58 19.44", "H -2.47 8.67 22.26", "H -2.22 7.36 21.10", "H -4.70 6.90 21.08", "H -4.95 8.18 22.26", "H -3.20 5.68 22.71", "H -3.44 6.98 23.89", "H -5.68 5.19 22.76", "H -5.92 6.50 23.92", "H -4.16 4.01 24.39", "H -4.39 5.32 25.56", "H -6.65 3.54 24.46", "H -6.86 4.84 25.64", "H -5.13 2.33 26.05", "H -5.32 3.62 27.23", "H -7.62 1.86 26.16", "H -6.85 1.68 27.75", "H -7.80 3.15 27.37", "N -0.25 6.01 16.72", "C -0.99 6.75 17.77", "C -2.19 5.97 18.31", "C -1.81 4.82 19.24", "C -3.04 4.15 19.87", "C -2.71 3.14 20.96", "C -3.96 2.45 21.52", "C -3.68 1.50 22.68", "C -4.94 0.81 23.20", "C -4.67 -0.16 24.36", "C -5.94 -0.85 24.88", "C -5.68 -1.78 26.06", "C -6.94 -2.47 26.57", "H -0.11 5.03 17.00", "H 0.70 6.41 16.69", "H -0.30 6.98 18.60", "H -1.32 7.71 17.34", "H -2.82 6.68 18.86", "H -2.80 5.60 17.46", "H -1.21 4.05 18.71", "H -1.16 5.21 20.05", "H -3.70 4.93 20.29", "H -3.63 3.66 19.07", "H -2.17 3.65 21.79", "H -2.01 2.38 20.58", "H -4.46 1.90 20.71", "H -4.68 3.22 21.85", "H -2.94 0.74 22.37", "H -3.20 2.06 23.51", "H -5.42 0.25 22.37", "H -5.67 1.57 23.52", "H -3.94 -0.92 24.05", "H -4.20 0.40 25.19", "H -6.40 -1.43 24.05", "H -6.68 -0.09 25.16", "H -4.93 -2.54 25.77", "H -5.21 -1.20 26.88", "H -7.42 -3.07 25.77", "H -6.73 -3.14 27.41", "H -7.69 -1.72 26.90"]}, "run_times": ["rev-vdW-DF2 relaxation of a molecule in VASP, with the learned potential PET-MAD-S choosing the steps, 2 runs (40 atoms): 335 to 375 s each on 32 vCPUs (AMD EPYC).", "single points of a molecule in VASP, in rev-vdW-DF2, optB88-vdW, BEEF-vdW (40 atoms): 439 s on 32 vCPUs (AMD EPYC).", "single points of a molecule in VASP, in r²SCAN+rVV10 (40 atoms): 391 s on 32 vCPUs (AMD EPYC).", "search over packings with the learned potential PET-MAD-S and D3, 6 runs (84 to 144 atoms): 439 to 959 s each on 32 vCPUs (AMD EPYC, Intel Xeon).", "rev-vdW-DF2 relaxation in VASP, with the learned potential PET-MAD-S choosing the steps, 9 runs (64 to 144 atoms): 1,470 to 8,194 s each on 32 vCPUs (AMD EPYC).", "single points in VASP, in rev-vdW-DF2, optB88-vdW, BEEF-vdW, 3 runs (64 to 144 atoms): 714 to 1,179 s each on 32 vCPUs (AMD EPYC, Intel Xeon).", "single points in VASP, in r²SCAN+rVV10, 3 runs (64 to 144 atoms): 1,304 to 4,994 s each on 32 vCPUs (AMD EPYC, Intel Xeon).", "single points in VASP, in rev-vdW-DF2, with spin, 2 runs (104 to 144 atoms): 757 to 1,168 s each on 32 vCPUs (AMD EPYC).", "search over packings with the learned potential PET-MAD-S and D3, 6 runs (74 to 104 atoms): 464 to 1,082 s each on 16 vCPUs (AMD EPYC, Intel Xeon)."]}